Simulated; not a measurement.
{"formula": "CaAu2", "space_group": "Imma", "property": "relaxed structure and formation energy", "method": {"name": "r²SCAN", "program": "dft", "known_error": "On alloys and other crystals with few anions or none in our tests, it missed measured formation enthalpies by 0.05 eV per atom and volumes by 1.5% on average."}, "notes": ["A learned potential took the relaxation's first steps, and DFT finished it. No distortion of lower symmetry was looked for, except any that an order of spins or orbitals brings, so the crystal may be unstable against one.", "The values with spin–orbit coupling rest on a further run, with no atom moved. All the others leave it out.", "The hull is built from a list of measured and predicted phases of these elements, in the same method. Most of those were relaxed by a learned potential and then loosely by DFT, which in a few left the potential's cell as it was.", "In our tests the cohesive energies of 22 transition metals missed by 0.4 eV per atom on average, and a compound carries its elements' errors in proportion.", "The states at the Fermi level are averaged over about 0.1 eV.", "The formation energy is relative to fcc Ca and fcc Au."], "values": {"formation_energy_eV_per_atom": -0.763, "energy_above_hull_meV_per_atom": 0, "cohesive_energy_eV_per_atom": 3.74, "band_gap_eV": 0.0, "states_at_fermi_level_per_eV_per_atom": 0.3, "unenhanced_sommerfeld_coefficient_mJ_per_K2_per_mol_of_atoms": 0.71, "density_g_per_cm3": 10.73, "volume_Å3_per_atom": 22.39, "magnetic_order": "none", "formation_energy_with_spin_orbit_eV_per_atom": -0.762, "band_gap_with_spin_orbit_eV": 0.0, "states_at_fermi_level_with_spin_orbit_per_eV_per_atom": 0.31, "dimensions_of_bonding": 3, "is_polar": false, "nearest_neighbours_Å": {"Au–Au": 2.71, "Ca–Au": 3.18}, "neighbours": {"Ca": "12 Au at 3.18 to 3.44 Å and 2 Ca at 3.61 Å", "Au": "4 Au (1 at 2.71, 2 at 2.73 and 1 at 2.98 Å) and 6 Ca at 3.18 to 3.44 Å"}, "lowest_mixture_of_other_formulas": [{"formula": "Ca3Au5", "space_group": "P-62m", "share_of_atoms": 0.727, "formation_energy_eV_per_atom": -0.8, "structure_is_from": "Alexandria"}, {"formula": "Ca2Au7", "space_group": "Cmcm", "share_of_atoms": 0.273, "formation_energy_eV_per_atom": -0.571, "structure_is_by_analogy": true}], "energy_above_that_mixture_meV_per_atom": -26}, "measured": ["Measured at an unlisted temperature: a = 4.600 Å, b = 7.085 Å and c = 8.055 Å (Atti della Accademia Nazionale dei Lincei, Classe di Scienze Fisiche, Matematiche e Naturali, Rendiconti, Serie 8 48, 235, 1970; COD 1510368). The relaxed volume is 2.4% larger. In the measured cell, the relaxed fractional coordinates put every atom within 0.10 Å of its measured place.", "Measured: volume 21.88 Å³/atom (diffraction)."], "structure": {"cell": {"a": 4.631, "b": 7.093, "c": 8.18}, "sites": [["Ca", "4e", 0, 0.25, 0.0404], ["Au", "8h", 0, 0.0397, 0.6621]], "relaxed_in": "r²SCAN", "before_relaxation": {"source": "a measured one from the Crystallography Open Database", "space_group": "Imma", "cell": {"a": 4.6, "b": 7.085, "c": 8.055}, "sites": [["Ca", "4e", 0, 0.25, 0.05], ["Au", "8h", 0, 0.05, 0.67]]}}, "notes_on_the_results": {"notes": ["Learned potentials relaxed some other structures of this formula and put them higher, and DFT didn't calculate them, so one may still be lower. The nearest are in space groups P6/mmm and I4/mmm, and are estimated to lie about 10 and 50 meV per atom higher.", "The relaxed crystal is itself among the listed phases, one from the Materials Project, and the Materials Project or the COD lists a sample in its space group.", "No lower state came from starting with parallel spins."]}, "run_times": {"relaxation_and_ground_state": ["r²SCAN single point, 5 runs (6 atoms): from 10 s (288 k-points, light settings) to 48 s (288 k-points, spin-polarised, light settings) on 4 vCPUs (Intel Xeon), summing to 2.1 min.", "r²SCAN relaxation (6 atoms, 288 k-points, 6 steps): 62 s on 4 vCPUs (Intel Xeon).", "r²SCAN single point with band energies (6 atoms, 360 k-points, bands at 249 k-points): 10 s on 16 vCPUs (Intel Xeon).", "r²SCAN single point with density of states (6 atoms, 144 k-points, 1,152-point k-mesh for the density of states): 18 s on 4 vCPUs (Intel Xeon).", "r²SCAN+SOC single point with density of states (6 atoms, 144 k-points, 1,152-point k-mesh for the density of states): 25 s on 16 vCPUs (AMD EPYC).", "Together these used 23 vCPU-minutes."]}}